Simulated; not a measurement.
{"formula": "Ru2TiSn", "space_group": "Fm-3m", "property": "point defect", "of": {"defect": "Ga on Sn's site"}, "method": {"name": "HSE06 supercell at one k-point, with the atoms held where r²SCAN left them after a search in PBEsol, and corrected for its size", "program": "VASP 6.6.1, with our DFT code for the band gap and the permittivities, and pydefect 0.10.1 for the correction"}, "notes": ["Charges from +1 to −1 were calculated, in a supercell of 52 atoms whose images lie 9.9 Å apart. There, at one mean-value k-point, away from Γ, VASP relaxed eight defect structures with PBEsol, and then, with r²SCAN, the best at each charge that the defect held. A relaxation stops, often at its first step in the second functional, once it is predicted to gain under 4 meV more in the first or 8 meV in the second, and that gain is counted. One that runs out of steps may have up to 50 meV left. The size correction (after Kumagai and Oba) uses a static permittivity of 58, from our DFT code's perturbation theory with r²SCAN. That functional gives this crystal a direct gap of only 0.23 eV, so the permittivity is a rough one, from a coarse k-mesh that avoids the points of high symmetry.", "This method can miss carriers that trap themselves on low-spin Co in its oxides, so it may miss one on Ru here, and a shallow level may in truth be deep.", "Only the nearest neighbours are listed, so longer bonds may be left out.", "A shallow level's depth isn't the hybrid's own, since the model takes its mass and permittivity from the study in r²SCAN.", "The remaining notes are on the crystal's structure and ground state.", "In an intermetallic compound, boride, carbide or silicide of a transition metal, the gap in r²SCAN can be too wide as well as too narrow."], "caution": "Some of these results are doubtful; see the notes after them.", "structure": {"cell": {"a": 6.252}, "sites": [["Ru", "8c", 0.25, 0.25, 0.25], ["Ti", "4a", 0, 0, 0], ["Sn", "4b", 0.5, 0.5, 0.5]], "relaxed_in": "r²SCAN", "starting_structure": "a calculated one from the Materials Cloud three-dimensional crystals database, as copied in the data set Massive Atomic Diversity"}, "values": {"host_band_gap_eV": 0.67, "stable_charges": [0, -1], "transition_levels": [{"charges": "0/-1", "above_valence_band_eV": 0.0, "below_conduction_band_eV": 0.67, "kind": "shallow acceptor"}]}, "ground_state": {"method": "r²SCAN", "program": "our DFT code", "energy_above_hull_meV_per_atom": 0, "magnetic_order": "none"}, "notes_on_the_results": {"notes": ["VASP then ran HSE06 on two of the defect's structures and on the perfect cell, with the atoms held. Those are the states that were stable in r²SCAN or might become so, and the hybrid hasn't tested any other charge. The valence-band top is the perfect cell's highest level, moved by r²SCAN's step from its k-point to the true top, and the gap of 0.7 eV is HSE06's by our DFT code. These values leave out spin–orbit coupling, which hardly changes the ground state's gap.", "As the Fermi level rises through the gap, the defect's charge goes from 0 to −1. (0/−1) is shallow: no deeper state of its hole was found, and a hydrogen-like model with a calculated band mass of 0.27 free-electron masses binds it by under 0.01 eV. No positive state was found to be stable in the gap.", "Counting from the valence-band top, the study from r²SCAN's energies, in the same gap, has (0/−1) shallow, under 0.01 eV from the valence-band top by a hydrogen-like model.", "At a charge of −1, it has 8 Ru at 2.66 Å and 6 Ti at 3.08 Å, where Sn had 8 Ru at 2.71 Å and 6 Ti at 3.13 Å.", "In HSE06 some of the charge is in a band at a charge of 0, so that state is left out.", "These further numbers aren't settled. A state at a charge of 0 isn't counted, since some of the charge is in a band. If it is counted, then by HSE06's own states, at 0 and −1, (0/−1) lies 0.48 eV inside the valence band. The energy of so spread a hole depends on the cell. At its one k-point, the perfect crystal's highest filled level lies 0.69 eV below the valence-band top, and the hole gains up to 0.16 eV by exchange with itself."], "on_the_method": {"known_error": "Only two deep acceptors' levels were checked, which were 0.06 and 0.13 eV deeper than measured."}}, "run_times": {"this_property": ["Our DFT code, r²SCAN single point (4 atoms, 5×5×5 k-mesh): 4 s on 4 vCPUs (Intel Xeon Platinum 8259CL).", "Our DFT code, HSE06 single point (4 atoms, 6×6×6 k-mesh): 9 s on 16 vCPUs (AMD EPYC).", "Our DFT code, HSE06 single point with band energies (4 atoms, 6×6×6 k-mesh, bands at 2 k-points): 22 s on 16 vCPUs (AMD EPYC).", "Our DFT code, r²SCAN single point with band energies (4 atoms, 7×7×7 k-mesh, bands at 4 k-points): 4 s on 4 vCPUs (AMD EPYC).", "Our DFT code, r²SCAN DFPT permittivity and Born charges with their ground state (4 atoms, 5×5×5 k-mesh): 42 s on 4 vCPUs (AMD EPYC).", "Our DFT code, r²SCAN DFPT Γ-point phonons with their ground state (4 atoms, 5×5×5 k-mesh): 69 s on 4 vCPUs (AMD EPYC).", "pydefect, finite-size charge corrections, 8 runs: 2 to 3 s each on 4 vCPUs (AMD EPYC), summing to 21 s.", "Its runs, timed or not, include those on the perfect crystal, and the semilocal search for the defect's structures."]}}